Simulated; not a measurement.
{"formula": "Pb5Zr4TiO15", "space_group": "Cm", "property": "surface energy and band edges", "of": {"face": "(1 1 1)", "terminations": ["O, with Zr at 0.14 Å, Pb at 0.28 Å and O at 0.39 Å beneath it as cut", "2 O, with Pb at 0.16 Å beneath it as cut"]}, "method": {"name": "r²SCAN on a slab", "program": "dft"}, "notes": ["The slab's two sides differ, so its energy and stress are their means, and any pair of numbers is in the order of the terminations.", "The slab is bare and stoichiometric. A learned potential (PET-OMat) chose its cut.", "The values leave out spin–orbit coupling.", "The remaining notes are on the crystal's structure and ground state.", "In a wide-gap oxide of Ti, V, Nb, Ta, Mo or W, the gap in r²SCAN is typically 0 to 15% below the measured edge of absorption, by our tests.", "With spin–orbit coupling a gap in r²SCAN is usually too narrow, so it needn't be nearer the real one than the gap without."], "caution": "Some of these results are doubtful; see the notes after them.", "values": {"mean_surface_energy_J_per_m2": null, "ionisation_energy_eV": null, "electron_affinity_eV": null}, "structure": {"cell": {"a": 5.959, "b": 5.865, "c": 20.567, "beta": 90.74}, "sites": [["Pb", "2a", 0, 0, 0], ["Pb", "2a", 0.0004, 0, 0.204], ["Pb", "2a", -0.0019, 0, 0.7963], ["Pb", "2a", -0.0017, 0, 0.408], ["Pb", "2a", 0.9945, 0, 0.5936], ["Zr", "2a", 0.4425, 0, 0.704], ["Zr", "2a", 0.4457, 0, 0.315], ["Zr", "2a", 0.4443, 0, 0.9077], ["Zr", "2a", 0.4455, 0, 0.1115], ["Ti", "2a", 0.468, 0, 0.5099], ["O", "2a", 0.3956, 0, 0.6049], ["O", "2a", 0.4003, 0, 0.0126], ["O", "2a", 0.4, 0, 0.421], ["O", "2a", 0.3993, 0, 0.8088], ["O", "2a", 0.402, 0, 0.2165], ["O", "4b", 0.1554, 0.2525, 0.5147], ["O", "4b", 0.1613, 0.2368, 0.7122], ["O", "4b", 0.1637, 0.2364, 0.1196], ["O", "4b", 0.1655, 0.2375, 0.3231], ["O", "4b", 0.1624, 0.2363, 0.9157]], "relaxed_in": "r²SCAN", "starting_structure": "a calculated one from the Materials Project", "slab": {"atoms": 125, "thickness_A": 20.4, "surface_cell": {"a": 4.18, "b": 21.03, "gamma": 89.3}}}, "ground_state": {"method": "r²SCAN", "program": "dft", "energy_above_hull_meV_per_atom": 34, "magnetic_order": "none"}, "notes_on_the_results": {"notes": ["As cut, the slab has an electric field inside, from a polar cut or from charge that passes between its sides, and it wasn't relaxed. Another termination of this face needn't have one. Such a field tilts a slab's levels, and makes its energy depend on its thickness. So its figures are unreliable, and none is given as a value.", "The cut breaks 5.7 Pb–O (2.40 to 2.45 Å), 5.7 Zr–O (2.03 to 2.19 Å) and 1.1 Ti–O (2.38 Å) bonds per nm², besides 13.7 Pb–O (2.80 to 3.06 Å) contacts, for the two new faces together."], "on_the_method": {"known_error": "None applies, since it gives no value."}}, "run_times": {"this_property": ["The learned potential PET-OMat, first guess at the structure, which DFT may not use (25 atoms): 12 s on 4 vCPUs (Intel Xeon).", "The learned potential PET-OMat, screening and relaxations of candidate slabs, 6 runs (at most 128 atoms): from 95 s (1 face) to 7.2 min (14 faces) on 16 vCPUs, summing to 18 min.", "r²SCAN single point, 29 runs: from 18 s (50 atoms, 32 k-points) to 11 min (125 atoms, 39 k-points, cell with vacuum) on 16 vCPUs (AMD EPYC), summing to 2.0 h.", "r²SCAN single point, 3 runs (25 atoms): from 27 s (50 k-points) to 37 s (35 k-points) on 4 vCPUs (AMD EPYC), summing to 1.7 min.", "r²SCAN single point, 3 runs (25 atoms, 30 k-points): 18 to 27 s each on 4 vCPUs, summing to 66 s.", "r²SCAN single point with band energies (25 atoms, 25 k-points, bands at 1 k-point): 18 s on 4 vCPUs (AMD EPYC).", "HSE06 single point with band energies (25 atoms, 25 k-points, bands at 4 k-points): 48 s on 16 vCPUs (AMD EPYC).", "Together these used 37 vCPU-hours.", "These runs were for 12 cuts of its faces together."]}}